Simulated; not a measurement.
{"formula": "Y5Ru4Pt", "space_group": "P4/mmm", "property": "plasma frequency and Fermi velocity", "method": {"name": "r²SCAN", "program": "The DFT code and BoltzTraP2 26.3.1", "known_error": "In our tests on 28 metals, its plasma frequencies missed the measured ones by 13% in the median and were mostly too high, most of all in the magnets Fe and FeSn, at 1.7 and 2.6 times the measured."}, "notes": ["BoltzTraP2 interpolated the bands from 1764 irreducible k-points. The sums over the Fermi surface are at 300 K, without spin–orbit coupling. The plasma frequency is Drude's, unscreened. All electrons are taken to have one mean free path λ, which isn't calculated. Correlations that make electrons heavier are left out."], "structure": {"cell": {"a": 3.42, "c": 16.929}, "sites": [["Y", "1a", 0, 0, 0], ["Y", "2g", 0, 0, 0.1988], ["Y", "2g", 0, 0, 0.3964], ["Ru", "2h", 0.5, 0.5, 0.0999], ["Ru", "2h", 0.5, 0.5, 0.3009], ["Pt", "1d", 0.5, 0.5, 0.5]], "relaxed_in": "r²SCAN", "starting_structure": "a calculated one from the Alexandria database"}, "values": {"plasma_frequency_eV": 5.25, "rms_fermi_velocity_1e5_m_per_s": 6.56, "resistivity_times_mean_free_path_1e-16_ohm_m2": 12.4, "lowest_plasma_frequency_eV": 5.09, "highest_plasma_frequency_eV": 5.34, "resistivity_times_mean_free_path_along_best_axis_1e-16_ohm_m2": 11.8, "resistivity_times_mean_free_path_along_worst_axis_1e-16_ohm_m2": 13.8}, "ground_state": {"method": "r²SCAN", "program": "dft", "energy_above_hull_meV_per_atom": 19, "magnetic_order": "none"}, "notes_on_the_results": {"notes": ["The plasma frequency is 5.34 eV in the ab plane and 5.09 along c, with a root mean square of 5.25. On their own k-mesh, these sums have 0.49 states per eV and atom at the Fermi level.", "The resistivity times λ is 11.8 × 10⁻¹⁶ Ω m² in the ab plane and 13.8 along c, with a harmonic mean of 12.4."]}, "run_times": {"this_property": ["r²SCAN single point with band energies (10 atoms, 256 k-points, bands at 56 k-points): 16 s on 4 vCPUs (AMD EPYC).", "r²SCAN single point with band energies, 9 runs (10 atoms, 256 k-points): from 9 s (bands at 126 k-points) to 23 s (bands at 882 k-points) on 16 vCPUs (AMD EPYC), summing to 2.6 min.", "BoltzTraP2, band interpolation and Boltzmann transport, 5 runs (10 atoms, 9 bands): from 12 s (56 irreducible k-points) to 48 s (1,764 irreducible k-points) on 4 vCPUs (AMD EPYC), summing to 1.8 min.", "Together these used 51 vCPU-minutes."]}}